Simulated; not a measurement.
{"formula": "Nb3Bi", "space_group": "Pm-3n", "property": "phonon spectrum", "method": {"name": "harmonic phonons by finite displacements in r²SCAN", "program": "The DFT code for the forces and phonopy 4.13 for the interpolation, with our own scripts for the force constants and sums", "known_error": "In our tests on crystals that r²SCAN makes metals without moments, the entropy at 298 K was typically 2% from the measured one and at worst 13% too low (13 crystals), the highest optical frequency at Γ, without any longitudinal shift, typically 4% and at worst 14% (14), and the zone's boundary wasn't tested."}, "notes": ["The force constants are from frozen waves at 4 distinct wavevectors, on a superlattice that is at least 10 Å across.", "The electrons are smeared by 0.15 eV, which weakens any anomaly that comes from the Fermi surface.", "The sums over the modes are given whether or not the crystal survives to each temperature, and leave out anharmonicity, thermal expansion and the electrons' part.", "The k-points can move a metal's low modes far: in our tests a denser mesh raised one by half in one metal, and made a large imaginary one real in another.", "An instability that the Fermi surface causes between the calculated wavevectors could be missed, as could a weak one to a uniform strain.", "The Debye temperature is that of a Debye spectrum with the same mean frequency, and can lie far from the usual one, which rests on the sound waves.", "The dispersion's lines are in the reciprocal axes of the conventional cell, and run from Γ up to the wave that doubles the primitive cell. A point with * is interpolated, which is least sure for the lowest branches, and can make a real mode imaginary.", "The vibrations are calculated without spin–orbit coupling, which can shift them with such heavy atoms."], "values": {"has_imaginary_modes": false, "highest_frequency_cm-1": 237, "optical_frequencies_at_gamma_cm-1": [82, 82, 82, 136, 136, 136, 147, 147, 147, 161, 161, 161, 174, 174, 174, 196, 196, 196, 197, 216, 216], "frequencies_at_zone_boundary_cm-1": {"X": [56, 56, 69, 69, 123, 123, 129, 129, 153, 153, 158, 158, 165, 165, 187, 187, 194, 194, 194, 194, 204, 204, 222, 222], "M": [65, 65, 110, 112, 117, 120, 126, 152, 152, 152, 165, 165, 166, 180, 180, 180, 196, 197, 197, 202, 205, 205, 212, 237], "R": [109, 109, 109, 109, 109, 109, 150, 150, 150, 150, 165, 165, 184, 184, 184, 184, 184, 184, 208, 208, 208, 208, 208, 208]}, "dispersion_cm-1": {"(ζ, 0, 0)": {"ζ = 0": [0, 0, 0, 82, 82, 82, 136, 136, 136, 147, 147, 147, 161, 161, 161, 174, 174, 174, 196, 196, 196, 197, 216, 216], "ζ = 1/8*": [20, 20, 43, 79, 79, 87, 134, 134, 142, 149, 152, 152, 162, 162, 162, 173, 176, 176, 191, 196, 196, 201, 217, 217], "ζ = 1/4*": [37, 37, 75, 75, 81, 101, 132, 132, 154, 154, 155, 155, 164, 172, 172, 175, 182, 183, 183, 196, 196, 208, 219, 220], "ζ = 3/8*": [50, 50, 71, 71, 110, 116, 130, 130, 153, 153, 157, 161, 166, 170, 183, 183, 189, 189, 189, 195, 195, 211, 220, 222], "ζ = 1/2": [56, 56, 69, 69, 123, 123, 129, 129, 153, 153, 158, 158, 165, 165, 187, 187, 194, 194, 194, 194, 204, 204, 222, 222]}, "(ζ, ζ, 0)": {"ζ = 0": [0, 0, 0, 82, 82, 82, 136, 136, 136, 147, 147, 147, 161, 161, 161, 174, 174, 174, 196, 196, 196, 197, 216, 216], "ζ = 1/8*": [28, 35, 55, 77, 84, 87, 133, 140, 142, 152, 155, 158, 162, 163, 164, 173, 178, 179, 190, 193, 196, 204, 218, 219], "ζ = 1/4*": [49, 68, 70, 91, 93, 100, 129, 153, 156, 157, 162, 168, 169, 171, 175, 176, 182, 183, 188, 188, 195, 213, 221, 225], "ζ = 3/8*": [61, 66, 97, 106, 109, 114, 126, 152, 157, 161, 165, 168, 168, 178, 181, 181, 187, 188, 193, 195, 196, 214, 219, 233], "ζ = 1/2": [65, 65, 110, 112, 117, 120, 126, 152, 152, 152, 165, 165, 166, 180, 180, 180, 196, 197, 197, 202, 205, 205, 212, 237]}, "(ζ, ζ, ζ)": {"ζ = 0": [0, 0, 0, 82, 82, 82, 136, 136, 136, 147, 147, 147, 161, 161, 161, 174, 174, 174, 196, 196, 196, 197, 216, 216], "ζ = 1/8*": [40, 40, 64, 81, 84, 84, 138, 141, 141, 157, 157, 161, 162, 164, 164, 175, 175, 182, 189, 193, 193, 207, 220, 220], "ζ = 1/4*": [73, 73, 89, 93, 93, 94, 154, 154, 159, 165, 165, 170, 172, 172, 176, 177, 177, 183, 188, 188, 188, 218, 224, 224], "ζ = 3/8*": [98, 98, 102, 103, 103, 103, 158, 158, 160, 160, 171, 171, 176, 176, 178, 180, 180, 185, 194, 195, 195, 218, 221, 221], "ζ = 1/2": [109, 109, 109, 109, 109, 109, 150, 150, 150, 150, 165, 165, 184, 184, 184, 184, 184, 184, 208, 208, 208, 208, 208, 208]}}, "density_of_states": {"bin_width_cm-1": 20, "percent_of_modes": [0, 0, 2, 7, 7, 8, 4, 12, 24, 22, 7, 7]}, "mean_frequency_cm-1": 157, "mean_frequency_by_element_cm-1": {"Nb": 170, "Bi": 116}, "debye_temperature_of_the_mean_frequency_K": 301, "widest_gap_cm-1": 0, "zero_point_energy_meV_per_atom": 29.1, "vibrational_free_energy_meV_per_atom": {"50 K": 29, "100 K": 25, "200 K": 6, "298 K": -24, "600 K": -160, "1000 K": -400}, "vibrational_entropy_J_per_K_mol_atoms": {"50 K": 3.0, "100 K": 11.1, "200 K": 24.8, "298 K": 34.0, "600 K": 51.0, "1000 K": 63.6}, "isochoric_heat_capacity_J_per_K_mol_atoms": {"50 K": 6.9, "100 K": 16.5, "200 K": 22.3, "298 K": 23.7, "600 K": 24.6, "1000 K": 24.8}, "isochoric_specific_heat_at_298_K_J_per_g_K": 0.194, "mean_on_site_force_constant_N_per_m": {"Nb": 166, "Bi": 193}, "rms_displacement_along_one_axis_at_298_K_Å": {"Nb": 0.064, "Bi": 0.065}, "rms_displacement_along_one_axis_at_0_K_Å": {"Nb": 0.034, "Bi": 0.029}}, "structure": {"cell": {"a": 5.354}, "sites": [["Nb", "6c", 0.25, 0, 0.5], ["Bi", "2a", 0, 0, 0]], "relaxed_in": "r²SCAN", "starting_structure": "a calculated one from the Materials Project"}, "ground_state": {"method": "r²SCAN", "program": "dft", "energy_above_hull_meV_per_atom": 0, "magnetic_order": "none"}, "notes_on_the_results": {"notes": ["The zone's boundary is listed only where a wave doubles the cell. The softest mode there has 62% of its kinetic energy on Bi and 38% on Nb, and moves the atoms mostly across the wavevector. Bi moves furthest.", "The spectrum has no gap wider than 6 cm⁻¹."]}, "run_times": {"this_property": ["r²SCAN single point (8 atoms, 864 k-points): 13 s on 4 vCPUs (AMD EPYC).", "r²SCAN single point, 8 runs: from 29 s (8 atoms, 864 k-points) to 75 s (16 atoms, 432 k-points) on 16 vCPUs (AMD EPYC), summing to 7.5 min.", "phonopy, phonon spectrum and thermal properties from given force constants (8 atoms): 2 s on 4 vCPUs (AMD EPYC).", "phonopy, phonon density of states from given force constants (8 atoms): 2 s on 4 vCPUs (AMD EPYC).", "phonopy, phonon dispersion from given force constants (8 atoms): 2 s on 4 vCPUs (AMD EPYC).", "Together these used 2.0 vCPU-hours."]}}